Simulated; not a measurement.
{"formula": "In7GaP8", "space_group": "F-43m", "property": "Bader charges", "method": {"name": "r²SCAN+rVV10, with Bader's analysis of the density", "program": "our DFT code", "known_error": "In our tests on over 100 crystals, our DFT code's and VASP's mean charges of an element differed by 0.01 e in the median, and by about 0.3 e at most, in perchlorates, where our DFT code's match a calculation with all the electrons."}, "notes": ["A Bader charge is not an oxidation state: in a salt it's usually smaller, and in an alloy it also counts how the atoms share the space.", "Our own script averages the atoms' charges, and gives any maximum of the density on a bond between two like atoms of a non-metal or metalloid to those atoms."], "caution": "The crystal's structure or ground state is in some doubt; see the notes after the results.", "values": {"mean_charges_e": {"In": 0.96, "Ga": 0.92, "P": -0.96}, "mean_basin_volumes_Å3": {"In": 21.2, "Ga": 15.9, "P": 29.0}}, "structure": {"cell": {"a": 11.661}, "sites": [["In", "4a", 0, 0, 0], ["In", "24g", 0.0004, 0.25, 0.25], ["Ga", "4b", 0.5, 0.5, 0.5], ["P", "16e", 0.3804, 0.3804, 0.3804], ["P", "16e", 0.875, 0.875, 0.875]], "relaxed_in": "r²SCAN+rVV10", "starting_structure": "an ordered model of a disordered alloy, made by putting other elements into a structure from the Materials Project or the Crystallography Open Database and relaxing it with the learned potential PET-OMat"}, "ground_state": {"method": "r²SCAN+rVV10", "program": "our DFT code", "energy_above_hull_meV_per_atom": 14, "magnetic_order": "none"}, "notes_on_the_results": {"notes": ["The remaining notes are on the crystal's structure and ground state.", "At its size, the gap in r²SCAN+rVV10 is typically 20 to 40% too narrow, by our tests, and can be under half the real one."]}, "run_times": {"this_property": ["Our DFT code, r²SCAN+rVV10 single point with Bader charges (16 atoms, 5×5×5 k-mesh): 27 s on 4 vCPUs (AMD EPYC)."]}}